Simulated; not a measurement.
{"formula": "Rb3MnSc3S8", "space_group": "R-3m", "property": "magnetic ground state among collinear orders", "method": {"name": "r²SCAN+rVV10", "program": "dft", "known_error": "On insulators without a U in our tests, it told rightly whether a magnet has a net moment or is an antiferromagnet in 124 of 135, missed measured ordered moments by 0.4 μB on average, and gave an order to 9 of 22 that really have none. Its competing phases and elements may have used any of our builds. Put on one zero, their energies agreed within 0.13 meV per atom in nine of ten, but about one magnetic run in fifty ended in another state."}, "notes": ["The moments are spins alone, and a site's is that within a sphere whose radius is about 0.4 of its atom's shortest bond.", "A label such as S2 counts that element's sites, in the structure's order.", "Without a U, the gap in r²SCAN+rVV10 of a compound with moments on an open d shell can be several times too narrow.", "The nearest spins form triangles, whose three spins can't all be opposed. So a non-collinear order, which this search leaves out, may be lower."], "caution": "Some of these results are doubtful; see the notes after them.", "values": {"magnetic_order": "antiferromagnetic", "kind_of_order_is_decided_in_this_method": true, "net_moment_μB_per_formula_unit": 0.0, "site_moments_μB": {"Mn": [3.17, -3.17], "S2": [0.05, -0.05]}, "list_of_orders": [{"order": "the ground state's order (spins opposed in 2/3 of the Mn–Mn pairs at 7.43 Å and 2/3 at 8.82 Å)", "energy_meV_per_magnetic_atom": -4.4}, {"order": "spins opposed in 2/3 of the Mn–Mn pairs at 7.43 Å and 1/3 at 8.82 Å", "energy_meV_per_magnetic_atom": -4.3}, {"order": "spins opposed in none of the Mn–Mn pairs at 7.43 Å and all at 8.82 Å", "energy_meV_per_magnetic_atom": -0.3}, {"order": "parallel spins", "energy_meV_per_magnetic_atom": 0}]}, "structure": {"cell": {"a": 7.427, "c": 23.107}, "sites": [["Rb", "9d", 0.5, 0, 0.5], ["Mn", "3a", 0, 0, 0], ["Sc", "9e", 0.5, 0, 0], ["S", "6c", 0, 0, 0.2719], ["S", "18h", 0.1567, 0.8433, 0.0584]], "relaxed_in": "r²SCAN+rVV10", "starting_structure": "a calculated one from the Alexandria database"}, "ground_state": {"method": "r²SCAN+rVV10", "program": "dft", "energy_above_hull_meV_per_atom": 34}, "notes_on_the_results": {"notes": ["By their coarse meshes of k-points, the list's energies can be several meV off.", "Spins are opposed in 2/3 of the Mn–Mn pairs at 7.43 Å and in 2/3 at 8.82 Å. The spins form alternating (012) layers, 5.6 Å apart. With its spins parallel, the net moment is 3.00 μB per formula unit, which counts the spin outside the spheres too.", "This is the lowest state found from four collinear starts. The list's distances and energies, per Mn, are from rougher runs with fewer k-points, on the structure relaxed from parallel spins. With the full k-points, and relaxed only where that promised a gain, this state lies 4.2 meV per Mn below parallel spins. Relaxing this order promised next to no gain, so its structure is the one to which the parallel start relaxed."]}}